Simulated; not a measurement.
{"formula": "BaRh2Bi2", "space_group": "P2_1/m", "property": "plasma frequency and Fermi velocity", "method": {"name": "r²SCAN+rVV10", "program": "The DFT code and BoltzTraP2 26.3.1", "known_error": "In our tests on 28 metals, its plasma frequencies missed the measured ones by 13% in the median and were mostly too high, most of all in the magnets Fe and FeSn, at 1.7 and 2.6 times the measured."}, "notes": ["BoltzTraP2 interpolated the bands from 636 irreducible k-points. The sums over the Fermi surface are at 300 K, without spin–orbit coupling. The plasma frequency is Drude's, unscreened. All electrons are taken to have one mean free path λ, which isn't calculated. Correlations that make electrons heavier are left out."], "caution": "The crystal's structure or ground state is in some doubt; see the notes after the results.", "structure": {"cell": {"a": 4.892, "b": 4.807, "c": 10.51, "beta": 91.98}, "sites": [["Ba", "2e", 0.2371, 0.25, 0.2447], ["Rh", "2e", 0.2621, 0.25, 0.6244], ["Rh", "2e", 0.8129, 0.25, 0.0056], ["Bi", "2e", 0.2916, 0.25, 0.8842], ["Bi", "2e", 0.7528, 0.25, 0.5016]], "relaxed_in": "r²SCAN+rVV10", "starting_structure": "a calculated one from the Alexandria database"}, "values": {"plasma_frequency_eV": 3.32, "rms_fermi_velocity_1e5_m_per_s": 4.32, "resistivity_times_mean_free_path_1e-16_ohm_m2": 20.9, "lowest_plasma_frequency_eV": 1.99, "highest_plasma_frequency_eV": 4.22, "resistivity_times_mean_free_path_along_best_axis_1e-16_ohm_m2": 13.2, "resistivity_times_mean_free_path_along_worst_axis_1e-16_ohm_m2": 52.9}, "ground_state": {"method": "r²SCAN+rVV10", "program": "dft", "energy_above_hull_meV_per_atom": 16, "magnetic_order": "none"}, "notes_on_the_results": {"notes": ["The plasma frequency is 4.22 eV along b, 3.38 along a and 1.99 normal to the ab plane, with a root mean square of 3.32. On their own k-mesh, these sums have 0.56 states per eV and atom at the Fermi level.", "The resistivity times λ is 13.2 × 10⁻¹⁶ Ω m² along b, 20.4 along a and 52.9 normal to the ab plane, with a harmonic mean of 20.9.", "The remaining notes are on the crystal's structure and ground state.", "Learned potentials relaxed some other structures of this formula and put them higher, and DFT didn't calculate them, so one may still be lower."]}, "run_times": {"this_property": ["r²SCAN+rVV10 single point with band energies, 5 runs (10 atoms, 196 k-points): from 12 s (bands at 88 k-points) to 23 s (bands at 636 k-points) on 16 vCPUs (AMD EPYC), summing to 92 s.", "BoltzTraP2, band interpolation and Boltzmann transport, 3 runs (10 atoms, 8 bands): from 4 s (88 irreducible k-points) to 5 s (636 irreducible k-points) on 4 vCPUs (AMD EPYC), summing to 14 s.", "Together these used 25 vCPU-minutes."]}}